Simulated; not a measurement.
{"formula": "Mg4AgAu2", "space_group": "R-3m", "property": "optical response and colour of a metal", "method": {"name": "r²SCAN", "program": "dft", "known_error": "In our tests on 21 metals, its reflectance near 633 nm missed the measured one by 4 percentage points in the median, but by 19 to 28 in copper, TiN and AuAl₂, and in an earlier test by 38 in VN."}, "notes": ["The spectrum is that of independent particles, without local fields or spin–orbit coupling. The free electrons' damping isn't calculated, but taken as 0.1 eV. The transitions between bands are smeared by 0.1 eV, and their lifetimes, which would smooth peaks and dips, are left out.", "A reflectance is a flat surface's at normal incidence, and the colour is that of its mirror reflection in daylight. They and ε are means over polarisations. The film is free-standing and has that mean ε, and the sunlight is AM1.5G. The sphere is far smaller than the wavelength, and a value for a range is a mean over photon energy. The dip is the lowest clear local minimum from 390 to 750 nm, and its place is only rough.", "r²SCAN puts the filled d bands of Au too high, so any transitions from them begin too low, in a true metal by some tenths of an eV.", "The lowest plasmon is taken as the first energy at which ε₁ rises through zero with an ε₂ under 2, or under 5 if that zero is sharp. The strongest peak of energy loss can lie far higher. Over 8 eV ε₁ often grazes zero, so the plasmon can be many eV wide, and another zero could have counted. Its energy hasn't been tested against measurement."], "structure": {"cell": {"a": 4.605, "c": 21.975}, "sites": [["Mg", "6c", 0, 0, 0.1287], ["Mg", "6c", 0, 0, 0.3814], ["Ag", "3a", 0, 0, 0], ["Au", "6c", 0, 0, 0.2527]], "relaxed_in": "r²SCAN", "starting_structure": "a calculated one from the Alexandria database"}, "values": {"unscreened_plasma_energy_of_free_electrons_eV": 6.07, "least_unscreened_plasma_energy_over_polarisations_eV": 5.08, "polarisation_of_plasmon_and_onset": "across c", "lowest_plasmon_eV": 8.36, "interband_onset_eV": null, "reflectance_percent": {"450 nm": 65, "550 nm": 65, "633 nm": 77, "650 nm": 79}, "permittivity_at_633_nm": {"ε1": -15, "ε2": 10}, "dip_in_reflectance": {"wavelength_nm": 490, "reflectance_percent": 61}, "interband_ε2": {"0.5 eV": 52, "0.75 eV": 62, "1 eV": 62, "1.25 eV": 36, "1.5 eV": 20, "2 eV": 9.6, "3 eV": 8.0, "5 eV": 3.4}, "plasmonic_quality_−ε1/ε2_at_633_nm": 1.5, "colour_CIELAB": {"L*": 86, "a*": 8, "b*": 2, "C*": 8}, "sunlight_absorbed_by_an_opaque_piece_percent": 23, "daylight_through_a_10_nm_film_percent": 33, "width_of_hyperbolic_range_eV": 0.0, "absorption_of_a_small_sphere_in_water_um2_per_um3": {"400 to 700 nm": 17, "700 to 1350 nm": 2.3}, "mean_interband_ε2_from_800_to_2500_nm": 47}, "ground_state": {"method": "r²SCAN", "program": "dft", "energy_above_hull_meV_per_atom": 0, "magnetic_order": "none"}, "notes_on_the_results": {"notes": ["The free electrons' plasma energy is 6.07 eV (6.5 across c and 5.1 along c). The plasmon is given for light polarised across c, where the crystal conducts best. With the transitions between bands, the lowest plasmon lies at 8.36 eV, where that polarisation's ε₁ rises through zero and ε₂, with the free electrons' part, is 1.2.", "Up to 8 eV, the mean ε₂ of the transitions between bands has local peaks of 74 at 0.9 eV, 12 at 2.7 eV and 3.9 at 4.6 eV. For light polarised across c, the ε₂ of the transitions between bands is already over 1 at 0.3 eV, the lowest energy that is looked at, so no onset is given. A clear window, in which it stays under 1 just above the plasmon, is looked for only where the plasmon lies under 5 eV.", "At 633 nm, depending on the polarisation, it reflects 80% across c and 73% along c, a contrast of 7 points.", "Between 0.5 and 5 eV, a small sphere of it in water absorbs with its most prominent peak at 4.03 eV, where its cross-section for each volume is 165 μm² per μm³ and ε is −3.7 + 2.6i for the polarisation that absorbs most. The sphere's plasmon needs ε₁ near −3.5 and a small ε₂."]}, "run_times": {"this_property": ["r²SCAN single point with independent-particle optics (7 atoms, 500 k-points, 90 bands, k·p interpolation between the k-points): 64 s on 4 vCPUs (AMD EPYC)."]}}